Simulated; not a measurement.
{"formula": "Mn2(PO4)Cl", "space_group": "Pna2_1", "property": "refractive index and optical absorption", "method": {"name": "r²SCAN+U by independent particles, moved to HSE06's gap, without excitons, local fields, phonons or spin–orbit coupling", "program": "dft", "known_error": "We have no test on magnets, and in our tests on 54 other crystals with direct gaps over 1.2 eV, it missed the refractive index measured below the gap by 3% on average."}, "notes": ["In a magnet one shift for all transitions is crude, and those within an ion's own shell, which colour many such crystals, are missing.", "The onsets share the error of HSE06's gap. We have no test on such salts of divalent manganese, and in our tests on ten ionic halides without moments, to which it gave 4 to 6 eV, HSE06 was 1.1 to 2.6 eV narrower than the measured band gap.", "The remaining notes are on the crystal's structure and ground state.", "In our tests on oxides of divalent Mn or Ni, the gap in r²SCAN with a U was mostly too narrow, by up to 1.8 eV.", "r²SCAN+U can choose the wrong magnetic order, or give one to a crystal that really has none."], "values": {"refractive_index_at_long_wavelengths": 1.73, "electronic_permittivity": 3.0, "refractive_index_at_589_nm": 1.75, "refractive_index_at_589_nm_by_polarisation": {"along a": 1.75, "along b": 1.76, "along c": 1.74}, "birefringence_at_long_wavelengths": 0.016, "birefringence_at_589_nm": 0.018, "abbe_number": 50, "onset_of_direct_absorption_at_1_per_μm_eV": 5.77, "onset_above_band_gap_eV": 0.62, "onset_of_direct_absorption_at_10_per_μm_eV": 6.26, "direct_absorption_at_589_nm_per_μm": 0, "efficiency_of_an_ideal_solar_cell_0.5_μm_thick_by_direct_absorption_percent": 0.0}, "structure": {"cell": {"a": 11.416, "b": 8.097, "c": 4.916}, "sites": [["Mn", "4a", 0.1201, 0.1043, 0], ["Mn", "4a", 0.1241, 0.6539, 0.0039], ["P", "4a", 0.1637, 0.878, 0.4544], ["O", "4a", 0.0444, 0.8756, 0.3015], ["O", "4a", 0.1494, 0.8782, 0.7645], ["O", "4a", 0.2258, 0.0358, 0.355], ["O", "4a", 0.2287, 0.7227, 0.3544], ["Cl", "4a", 0.066, 0.3788, 0.2637]], "relaxed_in": "r²SCAN+U (U = 1.7 eV on Mn)", "starting_structure": "a measured one from the Crystallography Open Database"}, "ground_state": {"method": "r²SCAN+U", "program": "dft", "energy_above_hull_meV_per_atom": 0, "magnetic_order": "antiferromagnetic"}, "notes_on_the_results": {"notes": ["Every transition is moved up by 0.93 eV, which makes the least direct gap 5.15 eV, as in HSE06. That is also its band gap, to within 0.02 eV.", "The transition across r²SCAN+U's least direct gap, at Γ, is weak: its Kane energy 2|p|²/m is 0.07 eV, as a mean over polarisations (0.22 along a, 0.00 along b and 0.00 along c). The first transition at that point whose mean Kane energy is 1 eV or more lies 1.68 eV higher.", "Direct absorption that is under 1 per μm, but can still matter in a thick piece, begins at the least direct gap of 5.15 eV.", "Some polarisation reaches 1 per μm at 5.59 eV, and at 5.84 eV all of them do, a spread of 0.24 eV. By axis, it is first reached at 5.59 eV along a, 5.82 eV along b and 5.84 eV along c."]}, "run_times": {"this_property": ["HSE06 single point with band energies (32 atoms, 18 k-points, bands at 7 k-points, spin-polarised): 4.1 min on 16 vCPUs (AMD EPYC).", "r²SCAN+U single point with independent-particle optics, 2 runs (32 atoms, 96 k-points, spin-polarised): 3.3 min (1 k-point for the optics, 96 empty bands) and 60 min (137 empty bands) on 16 vCPUs (AMD EPYC).", "Together these used 18 vCPU-hours."]}}